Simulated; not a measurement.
{"formula": "MgZnSe2", "space_group": "Pmc2_1", "property": "spontaneous polarisation and its reversal", "method": {"name": "r²SCAN+rVV10, by the Berry phase along a path from a relaxed non-polar structure, at 0 K", "program": "The DFT code, with our own scripts for that structure, the path, the branch and the barrier", "known_error": "In our tests on 22 ferroelectric phases, the polarisation at 0 K was typically 28% from the one measured at finite temperature and usually too high, by half or more in all five with barriers under 5 meV per atom. At worst it was 6.6 times the measured one in SrBi₂Ta₂O₉ and 3.5 times in Sn₂P₂S₆, or 1.9 and 2.3 times other published values, which we took up only after seeing those misses. No measurement tests the barrier or the field."}, "notes": ["The polarisation is the change from the reference, a non-polar structure halfway to the reversed crystal, on the one branch that the Berry phase follows over 7 points of a path from there to the crystal, which are interpolated and not relaxed. It is the charge that this route carries, and one that moves other atoms, or turns whole molecules, can give another size or the opposite sign.", "The reference was relaxed with its symmetry held, and is given with its own axes, origin and order of sites.", "The shifts of the crystal's sites run from the reference to the crystal, and are measured from the mean of the Se atoms.", "The reference is the top of the path. Another route could be easier.", "The ideal field comes from the path's steepest slope of the energy against the polarisation, with the whole crystal turning over at once. Real crystals switch at far lower fields, by moving the walls between domains, if they don't break down first.", "The search went on to far references, which take a large shear, or a shift of over 1.2 Å for some atom or 0.56 Å as a root mean square.", "Of four far references that were found, DFT was given only the one that a learned potential, PET-OMat, chose after relaxing each itself. No value here is the potential's.", "The remaining notes are on the crystal's structure and ground state.", "The gap in r²SCAN+rVV10 is typically 20 to 30% too narrow, by our tests."], "structure": {"cell": {"a": 4.081, "b": 7.11, "c": 6.685}, "sites": [["Mg", "2a", 0, 0.1706, 0], ["Zn", "2b", 0.5, 0.3363, 0.4994], ["Se", "2a", 0, 0.1738, 0.3841], ["Se", "2b", 0.5, 0.3436, 0.8662]], "relaxed_in": "r²SCAN+rVV10", "starting_structure": "a calculated one from the Alexandria database"}, "values": {"spontaneous_polarisation_μC_per_cm2": 54.6, "switching_barrier_upper_bound_meV_per_atom": 123, "polar_well_depth_upper_bound_meV_per_atom": 123, "ideal_switching_field_upper_bound_MV_per_cm": 30.7, "its_components_along_the_axes_μC_per_cm2": {"c": 54.6}, "quanta_between_branches_μC_per_cm2": {"c": 55.2}, "shifts_along_the_polarisation_Å": {"Mg": 0.83, "Zn": 0.83, "Se1": 0.06, "Se2": -0.06}, "reference_band_gap_eV": 1.35, "reference_energy_above_the_crystal_meV_per_atom": 123, "reference_structure": {"space_group": "Pmma", "cell": {"a": 5.724, "b": 4.304, "c": 7.55}, "sites": [["Mg", "2e", 0.25, 0, 0.17], ["Zn", "2f", 0.25, 0.5, 0.6648], ["Se", "2e", 0.25, 0, 0.827], ["Se", "2f", 0.25, 0.5, 0.345]]}}, "ground_state": {"method": "r²SCAN+rVV10", "program": "dft", "energy_above_hull_meV_per_atom": 27, "magnetic_order": "none"}, "notes_on_the_results": {"notes": ["The path has a gap at every point that was calculated.", "A far one, in space group P4/mmm, lies 130 meV per atom above the crystal. It gives no polarisation, since it has no gap, or one under 0.15 eV, in r²SCAN+rVV10 (whose gaps are usually too narrow)."]}, "run_times": {"this_property": ["r²SCAN+rVV10 relaxation, 3 runs (8 atoms): from 11 s (48 k-points, 3 steps) to 19 s (54 k-points, 11 steps) on 4 vCPUs (AMD EPYC), summing to 43 s.", "r²SCAN+rVV10 relaxation (8 atoms, 250 k-points, 4 steps): 7 s on 16 vCPUs (AMD EPYC).", "r²SCAN+rVV10 single point, 2 runs (8 atoms): 12 s (210 k-points) and 14 s (588 k-points) on 4 vCPUs (AMD EPYC).", "r²SCAN+rVV10 single point with band energies, 2 runs (8 atoms, 48 k-points): 10 s (bands at 14 k-points) and 18 s (bands at 87 k-points) on 4 vCPUs (AMD EPYC).", "r²SCAN+rVV10 single point with Berry-phase polarisation, 7 runs (8 atoms, 240 k-points): 46 s to 1.7 min each on 4 vCPUs (AMD EPYC), summing to 6.9 min.", "The learned potential PET-OMat, screening of polarisation-switching paths (8 atoms, 4 paths): 23 s on 4 vCPUs (AMD EPYC).", "Together these used 37 vCPU-minutes."]}}